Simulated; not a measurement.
{"formula": "La2Pd4GaGe3", "space_group": "P-4m2", "property": "orbital make-up of the electronic states", "method": {"name": "r²SCAN, with Löwdin's projections of the states", "program": "our DFT code", "known_error": "In our tests on 61 crystals, our DFT code and VASP agreed within 0.05 eV on a centre and 1 point on a share nine times in ten, but another choice of orbitals often changes a share by 10 to 60% of itself, and typically moves a centre by 0.1 eV, or by 0.3 for an early metal's d and 0.7 for a metal's p."}, "notes": ["Our DFT code projects the states on free atoms' orbitals, made orthogonal by Löwdin's method, and our own script averages over energy, so counts and shares are approximate.", "A shell's centre is the mean energy of the middle 80% of its filled states, over all its element's atoms, and its marks are the means around their 10% and 90% points. Its count includes its share of the bonds, so a formally empty shell has one too.", "Energies are from the Fermi level, and states are counted down to −12 eV, or −17 for La 5d, Ga 4s, Ga 4p, Ge 4s and Ge 4p. A shell may have gaps between its marks, so its centre is a mean and needn't be a level. Weight in a distant band can pull a mark far out, and the centre too.", "Densities of states are of both spins, and are converged to about 5%, except beside narrow peaks and in dips. Those at the Fermi level are averaged over about 0.1 eV, so beside a steep edge they take in its tail.", "The rest of the states lies in shells that aren't named, such as most elements' outer s, or in no orbital, as between the atoms. Most metals' empty p shells aren't projected on, so their neighbours' counts and shares take in part of that weight.", "The d shell of La is wide enough to take in part of the neighbours' states, so its weight in the filled states and at the Fermi level can be too high.", "The f shell of La is empty in the free atom, so its count is mixed in from other states, and its weight in the filled states and at the Fermi level depends much on the projection."], "structure": {"cell": {"a": 4.374, "c": 10.17}, "sites": [["La", "2g", 0, 0.5, 0.2517], ["Pd", "1a", 0, 0, 0], ["Pd", "1b", 0.5, 0.5, 0], ["Pd", "2g", 0, 0.5, 0.6271], ["Ga", "1c", 0.5, 0.5, 0.5], ["Ge", "1d", 0, 0, 0.5], ["Ge", "2g", 0, 0.5, 0.8722]], "relaxed_in": "r²SCAN", "starting_structure": "a calculated one from the Alexandria database"}, "values": {"filled_shells": {"La 5d": {"electrons_per_atom": 2.1, "centre_eV": -2.43, "lower_mark_eV": -7.4, "upper_mark_eV": -0.3}, "La 4f": {"electrons_per_atom": 0.2, "centre_eV": -1.96, "lower_mark_eV": -5.1, "upper_mark_eV": -0.2}, "Pd 4d": {"electrons_per_atom": 9.2, "centre_eV": -3.58, "lower_mark_eV": -5.0, "upper_mark_eV": -2.0}, "Ga 4s": {"electrons_per_atom": 1.2, "centre_eV": -6.45, "lower_mark_eV": -8.6, "upper_mark_eV": -1.7}, "Ga 4p": {"electrons_per_atom": 2.0, "centre_eV": -2.85, "lower_mark_eV": -7.3, "upper_mark_eV": -0.4}, "Ge 4s": {"electrons_per_atom": 1.4, "centre_eV": -8.87, "lower_mark_eV": -9.9, "upper_mark_eV": -3.2}, "Ge 4p": {"electrons_per_atom": 2.8, "centre_eV": -3.03, "lower_mark_eV": -5.3, "upper_mark_eV": -0.5}}, "states_at_the_fermi_level_per_eV_per_atom": 0.57, "mean_states_per_eV_per_atom_in_ranges_from_the_fermi_level": {"−1.5 to 0 eV": 0.55, "−0.3 to 0 eV": 0.55, "0 to 0.3 eV": 0.54, "0 to 1.5 eV": 0.41}, "shares_at_the_fermi_level_percent": {"La 5d": 29, "Ge 4p": 29, "Pd 4d": 21, "Ga 4p": 9, "La 4f": 3, "Ge 4s": 2, "Ga 4s": 1, "the rest": 6}, "states_at_the_fermi_level_per_eV_per_atom_of_its_element": {"La 5d": 0.83, "La 4f": 0.085, "Pd 4d": 0.3, "Ga 4s": 0.041, "Ga 4p": 0.53, "Ge 4s": 0.033, "Ge 4p": 0.54}}, "ground_state": {"method": "r²SCAN", "program": "our DFT code", "energy_above_hull_meV_per_atom": 0, "magnetic_order": "none"}, "notes_on_the_results": {"notes": ["Within 1.5 eV of the Fermi level the density of states, per eV and atom and averaged over about 0.1 eV, is highest (0.82) at −0.65 eV. It stays above half of that from −1.23 to +0.42 eV. Within 1.5 eV of the Fermi level it is lowest (0.27) at +1.45 eV."]}, "run_times": {"this_property": ["Our DFT code, r²SCAN single point with density of states (10 atoms, 256 k-points, 1,575-point k-mesh for the density of states): 38 s on 16 vCPUs (AMD EPYC)."]}}